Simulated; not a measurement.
{"formula": "Rb5LiO2Te", "space_group": "P4/mmm", "property": "refractive index and optical absorption", "method": {"name": "r²SCAN+rVV10 by independent particles, moved to HSE06's gap, without excitons, local fields, phonons or spin–orbit coupling", "program": "dft", "known_error": "In our tests on 54 crystals with direct gaps over 1.2 eV, it missed the refractive index measured below the gap by 3% on average, while Abbe numbers were about a quarter too high, and absorption near the edge was often only half the measured."}, "notes": ["If p, d or f levels of Te form a band edge, spin–orbit coupling mixes them, which can brighten a weak or forbidden transition, though not one that parity forbids, and can shrink the spread between polarisations.", "The onsets share the error of HSE06's gap. In our tests on 150 semiconductors to which it gave 1 to 4 eV, HSE06 missed the measured gap by 0.3 eV on average, and was up to about 1 eV too narrow in ionic ones.", "The remaining notes are on the crystal's structure and ground state.", "Without spin–orbit coupling, a narrow gap in r²SCAN+rVV10 of a compound of Sb, Te, Hg or Tl can be too wide as well as too narrow."], "caution": "Some of these results are doubtful; see the notes after them.", "values": {"refractive_index_at_long_wavelengths": 1.79, "electronic_permittivity": 3.21, "refractive_index_at_589_nm": 1.92, "refractive_index_at_589_nm_by_polarisation": {"across c": 1.93, "along c": 1.91}, "birefringence_at_long_wavelengths": 0.0, "birefringence_at_589_nm": 0.021, "abbe_number": null, "onset_of_direct_absorption_at_1_per_μm_eV": 2.29, "onset_above_band_gap_eV": 0.34, "onset_of_direct_absorption_at_10_per_μm_eV": 3.34, "direct_absorption_at_589_nm_per_μm": 0.017, "efficiency_of_an_ideal_solar_cell_0.5_μm_thick_by_direct_absorption_percent": 13.4}, "structure": {"cell": {"a": 5.541, "c": 9.422}, "sites": [["Rb", "1a", 0, 0, 0], ["Rb", "4i", 0, 0.5, 0.2624], ["Li", "1b", 0, 0, 0.5], ["O", "2g", 0, 0, 0.3127], ["Te", "1c", 0.5, 0.5, 0]], "relaxed_in": "r²SCAN+rVV10", "starting_structure": "a calculated one from the Alexandria database"}, "ground_state": {"method": "r²SCAN+rVV10", "program": "dft", "energy_above_hull_meV_per_atom": 41, "magnetic_order": "none"}, "notes_on_the_results": {"notes": ["Every transition is moved up by 0.94 eV, which makes the least direct gap 1.96 eV, as in HSE06. That is also its band gap, to within 0.02 eV.", "The transition across r²SCAN+rVV10's least direct gap, at Γ, is forbidden or nearly so: its Kane energy 2|p|²/m is under 0.01 eV. The first transition at that point whose mean Kane energy is 1 eV or more lies 1.32 eV higher.", "Direct absorption that is under 1 per μm, but can still matter in a thick piece, begins at the least direct gap of 1.96 eV.", "Some polarisation reaches 1 per μm at 2.27 eV, and at 2.60 eV all of them do, a spread of 0.33 eV. By axis, it is first reached at 2.27 eV across c and 2.60 eV along c.", "Up to 9 eV, the mean ε₂, smoothed by 0.1 eV, has peaks of 1.6 at 3.8 eV, 3.2 at 5.6 eV, 4.1 at 6.3 eV and 3.6 at 7.1 eV.", "Light of 589 nm lies above the direct gap, so the index there is the real part of a complex one, which we haven't tested and which can change fast with the wavelength. The mean index rises by 0.1249 from 656 to 486 nm, for an Abbe number of 7.4, which doesn't count, since the crystal absorbs at or near those wavelengths.", "Sunlight (AM1.5G) offers 15.6 mA/cm² above the band gap of 1.95 eV, of which a film 500 nm thick on a mirror, with no reflection at its front, absorbs 8.9. With only the radiative loss of a perfect absorber with that gap, a film's efficiency would be 13.4%."]}, "run_times": {"this_property": ["HSE06 single point with band energies (9 atoms, 75 k-points, bands at 3 k-points): 11 s on 16 vCPUs (AMD EPYC).", "r²SCAN+rVV10 single point with independent-particle optics (9 atoms, 75 k-points, 89 bands, k·p interpolation between the k-points): 14 s on 4 vCPUs (AMD EPYC).", "r²SCAN+rVV10 single point with independent-particle optics (9 atoms, 75 k-points, 1 k-point for the optics, 16 empty bands): 19 s on 4 vCPUs (Intel Xeon).", "Together these used 5.1 vCPU-minutes."]}}